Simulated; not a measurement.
{"step": "H2* → 2 H*", "covered_by": "N(CH3)2*, 5 in the cell, or 3.6 a nm²", "face": "Al₃Ti(110)", "about": "Part of a network of reactions for the thermal atomic layer deposition of Al3Ti on itself. The slab was cut from the crystal at rev-vdW-DF2's lattice (a = 3.833, c = 8.610 Å), and is 8.1 Å thick, with its lowest 57% of atoms held and Al outermost. In rev-vdW-DF2 it had the lowest surface energy of 23 endings of 9 low-index faces that aren't polar, each in its smallest cell, at chemical potentials midway between those of the film's equilibria with its two neighbouring solids. In rev-vdW-DF2's tests of this slab with Cl, CO and an adatom, a finer k-mesh than the energies' moved an energy of adsorption by up to 0.03 eV (1.9%), a wider cell (where the site was the same) by 0.007 eV (0.5%), and more held layers by 0.07 eV (4.5%), where the percentages are of those energies' mean size.", "method": "Plane-wave PAW DFT in our DFT code. rev-vdW-DF2 made the structures and vibrations, from starts that learned potentials proposed, and r²SCAN+rVV10, optB88-vdW and RPBE are single points on those structures. optB88-vdW is close kin to rev-vdW-DF2, so their agreement shows little. RPBE has no dispersion, so it binds large fragments too weakly, to the slab and to each other. A star marks what is adsorbed. Energies are electronic, with no zero-point energy unless they say so. PET-MAD ran with D3 dispersion. The slab is Al66Ti18, with its lowest 48 atoms held, in a cell of 1.40 nm² by 25 Å, with a dipole correction. Its k-mesh is 2×2 shifted for structures and 3×3 shifted for energies, which are extrapolated from a Gaussian smearing of 0.2 eV. Each energy had a search for lower electronic states. rev-vdW-DF2's also tested for a magnet, and the other methods have spin only where it found one. In a bond or a structure the slab's atoms are marked (s) and the layer's (l), and z is from the slab's highest atom under the layer alone. Atoms count as bonded within 1.22 times the sum of their covalent radii plus 0.1 Å, and hollows of different stacking aren't told apart. Wavenumbers are with the slab held still, so by the reduced mass the stretch of a bond to one of its atoms is too low, by up to about half where that atom is much the lighter. The layer is held still too, so the stretch of a heavy atom's bond to one of its light atoms can be several times too low. The layer's copies are spectators, and whatever the equation names is added to them. Every structure has that same count, which stay whole on the slab but are arranged anew, and its energy is taken against the layer alone, as its own search arranged it, which needn't be the lowest way. What is added can squeeze the spectators into the rest of a small cell, which can cost more than on a wide face at this coverage. Only a metal atom that is added, bare or in a complex, may bond to spectators, and not if one of its ligands is their like. Any other bond to one counts as another species, and so as another step. Whether such a layer would form, or last at a process's temperature, isn't tested here. Each reactant and product is at its lowest found, in a cell of its own with the whole layer. But H2* was sought by landing the free molecule, so a lower form may lie behind a barrier. A path may pass through such a form, and the values still count from the given one.", "the_layer_alone_in_rev-vdW-DF2": {"copies_by_their_bonds": {"N to 2 Al": 5}}, "search": "The learned potential PET-MAD began 18 scans and 40 guesses with the bonds half made, tried tops in 80 further arrangements of the spectators, and refined the lowest. DFT tried 2 of its lowest paths, and a lower one may exist. Moves between sites, of the spectators too, are taken to be faster than the step.", "known_errors": ["Against 15 barriers of small molecules on Ru, Rh, Ir and NiAl, derived from measurements (three are those of functionals that match molecular beams, one of them RPBE), the mean absolute error was 0.41 eV (46% of the mean size) in rev-vdW-DF2, 0.50 (55%) in r²SCAN+rVV10, 0.35 (39%) in optB88-vdW and 0.16 (18%) in RPBE. On average rev-vdW-DF2 put the 7 from the gas 0.56 eV (77%) too low, the 5 splittings on the surface 0.29 eV (31%) too low and the 3 recombinations 0.28 eV (22%) too high. In rev-vdW-DF2, 29 differences between them of over 0.2 eV (0.87 on average) were 58% off, and 86% had the right sign. So rev-vdW-DF2 missed our pass mark (0.2 eV and 25%, with differences under 50% off and 85% right in sign). RPBE met it. Trends between faces are barely tested. No measured case had a halogen, a precursor or a large ligand, or was on Mo or a silicide.", "That check is of clean faces. Among spectators only two values were checked, water's binding among O on Ru and CO's barrier to burning among O on Rh (with 0.44 of a layer, against the measured 0.5), and the mean absolute error was 0.18 eV (20% of the mean size) in rev-vdW-DF2, 0.33 (37%) in r²SCAN+rVV10, 0.18 (21%) in optB88-vdW and 0.27 (30%) in RPBE. These are too few for a pass.", "A lower arrangement may exist. A fragment that is no step's reactant has seldom had such a start.", "Of 161 random states and tops on covered faces, a search twice as long from another seed found one lower by over 0.1 eV for 29 (18%), by 1.12 eV at most, and only a higher one for 25. It found one for 1 of the 2 that had none.", "In 14 random cases with no spin in the narrower cells, VASP's r²SCAN+rVV10 gave the saddles' heights over their two ends within 0.008 eV of this program's on average (1.0% of their mean size), and 0.04 eV at worst."], "outcome": "The top is a saddle that was converged on DFT's forces, with a negative curvature along its mode. DFT relaxations from its two sides gave the structures before and after it. Those could stop at 0.05 eV/Å, so either may be a shelf and no true minimum. It's the highest point of a path of several stages, not all of which DFT followed. The reactants are still whole on both sides of this saddle, so it only changes how they're bound. A further search went on from there towards the products, and its top lies 0.43 eV lower in rev-vdW-DF2.", "top_above_the_reactants_eV": {"covered": {"rev-vdW-DF2": 0.52, "r²SCAN+rVV10": 0.51, "optB88-vdW": 0.54, "RPBE": 0.67, "range": "0.16 eV, 29% of their mean size (0.03 eV without RPBE)"}, "clean": {"rev-vdW-DF2": 0.45, "r²SCAN+rVV10": 0.46, "optB88-vdW": 0.47, "RPBE": 0.55}}, "top_above_the_free_molecule_eV": {"covered": {"rev-vdW-DF2": 0.44, "r²SCAN+rVV10": 0.44, "optB88-vdW": 0.44, "RPBE": 0.68, "range": "0.24 eV, 48% of their mean size (0.00 eV without RPBE)", "signs": "agree"}, "clean": {"rev-vdW-DF2": 0.4, "r²SCAN+rVV10": 0.41, "optB88-vdW": 0.41, "RPBE": 0.56}}, "top_above_the_products_eV": {"covered": {"rev-vdW-DF2": 1.23, "r²SCAN+rVV10": 1.24, "optB88-vdW": 1.22, "RPBE": 1.1, "range": "0.14 eV, 12% of their mean size (0.02 eV without RPBE)"}, "clean": {"rev-vdW-DF2": 0.7, "r²SCAN+rVV10": 0.78, "optB88-vdW": 0.68, "RPBE": 0.54}}, "reaction_energy_eV": {"covered": {"rev-vdW-DF2": -0.71, "r²SCAN+rVV10": -0.73, "optB88-vdW": -0.69, "RPBE": -0.43, "range": "0.30 eV, 47% of their mean size (0.04 eV without RPBE)", "signs": "agree"}, "clean": {"rev-vdW-DF2": -0.25, "r²SCAN+rVV10": -0.32, "optB88-vdW": -0.21, "RPBE": 0.02}}, "rise_of_the_top_from_the_clean_face_eV": {"rev-vdW-DF2": 0.04, "r²SCAN+rVV10": 0.03, "optB88-vdW": 0.03, "RPBE": 0.12, "range": "0.09 eV, of values near zero (0.01 eV without RPBE)", "signs": "too near zero to tell"}, "rates": {"about": "By transition-state theory, at kT/h over the highest in free energy of the top and the two sides, with no tunnelling, diffusion or count of equivalent paths. Where two fragments meet, a constant is per site, and is to be multiplied by both coverages. The adsorbate's atoms vibrate harmonically on a rigid slab, with imaginary modes and those under 50 cm⁻¹ raised to that, which understates the entropy of what is loosely bound. They leave out the layer's own vibrations and the entropy of its arrangements.", "°C": [200, 300, 400], "forward": {"rev-vdW-DF2_zero_point_change_to_the_top_eV": 0.03, "rev-vdW-DF2_prefactor_over_the_top_at_300_°C_per_s": "1.2e+11", "log10_rate_constant_per_s": {"rev-vdW-DF2": [5.3, 6.3, 6.9], "r²SCAN+rVV10": [5.5, 6.4, 7.0], "optB88-vdW": [5.1, 6.1, 6.8], "RPBE": [3.7, 4.9, 5.8], "range": [1.8, 1.5, 1.2], "range_without_RPBE": [0.4, 0.3, 0.2]}}, "backward": {"rev-vdW-DF2_zero_point_change_to_the_top_eV": 0.0, "rev-vdW-DF2_prefactor_over_the_top_at_300_°C_per_s": "2.2e+13", "log10_rate_constant_per_s": {"rev-vdW-DF2": [0.1, 2.5, 4.2], "r²SCAN+rVV10": [0.0, 2.4, 4.1], "optB88-vdW": [0.1, 2.5, 4.2], "RPBE": [1.5, 3.7, 5.2], "range": [1.5, 1.3, 1.1], "range_without_RPBE": [0.1, 0.1, 0.1]}}, "from_the_gas": {"about": "Of an ideal gas that is trapped at every collision, and then either leaves or takes this step, on 15 sites a nm². It assumes a free way to where the path begins, which may be a ready hole in the layer, so the real chance may be orders of magnitude lower.", "collisions_per_site_and_s_at_10_Pa": [57000.0, 52000.0, 48000.0], "log10_chance_per_collision_if_the_way_in_is_free": {"rev-vdW-DF2": [-6.6, -5.6, -4.9], "r²SCAN+rVV10": [-6.5, -5.6, -4.9], "optB88-vdW": [-6.5, -5.6, -4.9], "RPBE": [-9.2, -7.7, -6.7], "range": [2.7, 2.1, 1.8], "range_without_RPBE": [0.1, 0.0, 0.0]}}}, "in_rev-vdW-DF2": {"apart": {"H2*": "it lies clear of the slab", "H*": "H to 1 Al and 1 Ti"}, "along_the_path": {"before": {"eV_against_the_top_on_the_structures_mesh": -0.51, "parting_H1–H2_Å": 0.75, "bonded": "it lies clear of the slab"}, "top": {"eV_against_the_top_on_the_structures_mesh": 0.0, "parting_H1–H2_Å": 0.77, "bonded": "no bond to the slab"}, "after": {"eV_against_the_top_on_the_structures_mesh": -0.44, "parting_H1–H2_Å": 0.95, "bonded": "H to 1 Ti (×2)"}}, "at_the_top": {"bonds_to_the_slab_Å": "none, and the nearest contact is 2.72 Å", "own_bonds_Å": {"H1–H2": 0.77}, "bader_charge_e": -0.1, "bader_charges_e": {"H1": -0.06, "H2": -0.04}, "work_function_eV": {"the_layer_alone": 3.06, "with_it": 3.03}, "wavenumbers_cm-1": "322i 337 355 436 485 3826", "to_the_nearest_spectators_Å": ["H1–H(l) 2.34", "H1–H(l) 2.35", "H1–H(l) 4.03"], "structure_Å": "H1 0.00 0.00 1.40; H2 -0.01 0.77 1.44; H(l) 1.69 -0.48 2.94; H(l) -1.69 -0.52 2.95; H(l) -0.03 -4.00 1.83"}}, "notes": ["On the clean face, the reactants are still whole on both sides of the saddle, so it only changes how they're bound. "], "run_times": ["a search for a fragment's layers with the learned potential PET-MAD (174 atoms): 5,195 s on 16 vCPUs (AMD EPYC).", "anneals by molecular dynamics, and relaxations with a learned potential, and not DFT (129 atoms): 114 s on one shared H100.", "relaxations with a learned potential, and not DFT (129 atoms): 2 s on one shared H100.", "rev-vdW-DF2 relaxation of a slab in our DFT code, 4 runs (129 atoms): 82 to 131 s each on 16 vCPUs (AMD EPYC).", "rev-vdW-DF2 single point on a slab in our DFT code, with a search for lower electronic states, 3 runs (129 to 131 atoms): 26 to 493 s each on 16 vCPUs (AMD EPYC, Intel Xeon).", "a search for a fragment's poses with the learned potential PET-MAD (86 atoms): 191 s on 16 vCPUs (Intel Xeon).", "a search for a step's saddles with the learned potential PET-MAD, 3 runs (86 to 131 atoms): 923 to 2,907 s each on 16 vCPUs (AMD EPYC, Intel Xeon).", "a search for a fragment's poses among spectators with the learned potential PET-MAD (131 atoms): 481 s on 16 vCPUs (Intel Xeon).", "rev-vdW-DF2 search for a saddle and its ends in our DFT code, with the learned potential PET-MAD choosing the steps, 2 runs (131 atoms): 1,057 to 1,289 s each on 16 vCPUs (Intel Xeon).", "r²SCAN+rVV10 single point on a slab in our DFT code, with a search for lower electronic states, 2 runs (129 to 131 atoms): 182 to 206 s each on 16 vCPUs (AMD EPYC, Intel Xeon).", "optB88-vdW single point on a slab in our DFT code, with a search for lower electronic states, 2 runs (129 to 131 atoms): 50 to 73 s each on 16 vCPUs (AMD EPYC).", "RPBE single point on a slab in our DFT code, with a search for lower electronic states, 2 runs (129 to 131 atoms): 43 to 87 s each on 16 vCPUs (AMD EPYC, Intel Xeon).", "rev-vdW-DF2 force constants of an adsorbate by finite differences in our DFT code (131 atoms): 223 s on 16 vCPUs (Intel Xeon)."]}